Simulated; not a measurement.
{"formula": "SrIn12Bi6", "space_group": "R-3", "property": "Bader charges", "method": {"name": "r²SCAN+rVV10, with Bader's analysis of the density", "program": "our DFT code", "known_error": "In our tests on over 100 crystals, our DFT code's and VASP's mean charges of an element differed by 0.01 e in the median, and by about 0.3 e at most, in perchlorates, where our DFT code's match a calculation with all the electrons."}, "notes": ["Sites are numbered by element in the order of the structure's list, and are given only where an element's atoms differ by 0.05 e or more.", "A Bader charge is not an oxidation state: in a salt it's usually smaller, and in an alloy it also counts how the atoms share the space.", "Our own script averages the atoms' charges, and gives any maximum of the density on a bond between two like atoms of a non-metal or metalloid to those atoms.", "Electrons between the atoms, as in an electride, count as an atom's unless the density has a maximum there.", "The values leave out spin–orbit coupling."], "structure": {"cell": {"a": 10.853, "c": 16.568}, "sites": [["Sr", "3a", 0, 0, 0], ["In", "18f", 0.0305, 0.1833, 0.1774], ["In", "18f", 0.0657, 0.2055, 0.4243], ["Bi", "18f", 0.0422, 0.4713, 0.36]], "relaxed_in": "r²SCAN+rVV10", "starting_structure": "a calculated one from the Alexandria database"}, "values": {"mean_charges_e": {"Sr": 1.32, "In": 0.1, "Bi": -0.42}, "charges_of_unlike_sites_e": {"In1": 0.06, "In2": 0.14}, "mean_basin_volumes_Å3": {"Sr": 20.5, "In": 27.4, "Bi": 35.8}}, "ground_state": {"method": "r²SCAN+rVV10", "program": "our DFT code", "energy_above_hull_meV_per_atom": 80, "magnetic_order": "none"}, "run_times": {"this_property": ["Our DFT code, r²SCAN+rVV10 single point with Bader charges (19 atoms, 175 k-points): 27 s on 16 vCPUs (AMD EPYC)."]}}